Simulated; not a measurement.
{"formula": "Y12Co6Ga", "space_group": "Im-3", "property": "electric field gradients and quadrupole couplings", "method": {"name": "r²SCAN", "program": "dft", "known_error": "In our tests on 74 crystals, none a known magnet or with a U, 83 quadrupole couplings lay typically 10% from the measured ones, but small ones can be far off, and in four salts with nearly degenerate d orbitals Fe's Mössbauer splittings were mostly 1.6 to 3 times too large."}, "notes": ["The gradients are for atoms at rest. Vzz is the tensor's principal value of largest size. A coupling is the size of eQVzz/h, for the isotope's tabulated quadrupole moment Q (Stone, IAEA, INDC(NDS)-0833, 2021).", "The gradients are those of the magnetic state, whose order, uneven filling of the orbitals or slight distortion can give a site a gradient or an asymmetry that the structure's symmetry forbids. Where it makes a site's atoms differ, the largest is given. An NQR line leaves out the hyperfine field of that order, which would split it.", "The remaining notes are on the crystal's structure and ground state.", "r²SCAN puts the magnetic metals Cr, Fe and Co too low in energy beside many of their compounds, so one that has been made can seem unstable, most of all where that element is among its competing phases.", "r²SCAN can give a metal moments that are too large, or that the real one lacks, and can choose the wrong order."], "caution": "Some of these results are doubtful; see the notes after them.", "structure": {"cell": {"a": 9.683}, "sites": [["Y", "24g", 0, 0.1907, 0.2998], ["Co", "12e", 0.1118, 0, 0.5], ["Ga", "2a", 0, 0, 0]], "relaxed_in": "r²SCAN", "starting_structure": "a calculated one from the Alexandria database"}, "values": {"sites": {"Y": {"Vzz_1e21_V_per_m2": -4.14, "asymmetry": 0.79}, "Co": {"Vzz_1e21_V_per_m2": 4.97, "asymmetry": 0.99, "isotope": "59Co", "quadrupole_coupling_size_MHz": 50.5, "highest_NQR_line_MHz": 9.69}, "Ga": {"Vzz_1e21_V_per_m2": 0.0}}}, "ground_state": {"method": "r²SCAN", "program": "dft", "energy_above_hull_meV_per_atom": 29, "magnetic_order": "ferrimagnetic"}, "notes_on_the_results": {"notes": ["By Löwdin's projections, Co's d orbitals hold 7.94 electrons, and dxy + dx²−y² − (dxz + dyz)/2 − dz² is +0.15, with z along the axis of Vzz. These counts move charge from anions to cations, so they compare only between sites with like neighbours, and to about 0.03 electron. A positive imbalance makes Vzz more positive, but uneven p orbitals, which aren't counted, often outweigh it.", "At Y, a coarser mesh of k-points may change the gradient by up to a quarter, or by 0.04 × 10²¹ V/m² where it is small.", "Where the asymmetry is near 1, Vzz's sign and axis say little."]}, "run_times": {"this_property": ["r²SCAN single point with electric field gradients, 2 runs (19 atoms, spin-polarised): 50 s (6×6×6 k-mesh) and 81 s (8×8×8 k-mesh) on 16 vCPUs (AMD EPYC).", "r²SCAN single point (19 atoms, 6×6×6 k-mesh, spin-polarised): 61 s on 16 vCPUs (AMD EPYC).", "Together these used 51 vCPU-minutes."]}}